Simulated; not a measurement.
{"formula": "Y3Ni2Pd", "space_group": "P4/mmm", "property": "electric field gradients and quadrupole couplings", "method": {"name": "r²SCAN", "program": "dft", "known_error": "In our tests on 74 crystals, 83 quadrupole couplings of various elements lay typically 10% from the measured ones, and within 25% four times in five, though small ones can be far off."}, "caution": "Some of these results are doubtful; see the notes after them.", "structure": {"cell": {"a": 3.407, "c": 10.282}, "sites": [["Y", "1a", 0, 0, 0], ["Y", "2g", 0, 0, 0.3246], ["Ni", "2h", 0.5, 0.5, 0.1641], ["Pd", "1d", 0.5, 0.5, 0.5]], "relaxed_in": "r²SCAN", "starting_structure": "a calculated one from the Alexandria database"}, "values": {"sites": null}, "ground_state": {"method": "r²SCAN", "program": "dft", "energy_above_hull_meV_per_atom": 55, "magnetic_order": "none"}, "notes_on_the_results": {"notes": ["The gradients are for atoms at rest. Vzz is the tensor's principal value of largest size, in 10²¹ V/m², and η its asymmetry. C_Q is the size of eQVzz/h, for ⁶¹Ni, which has spin 3/2 and Q = +162 mb (Stone, IAEA, INDC(NDS)-0833, 2021). A site's number counts its element's sites in the structure's order. None is given as a value, since a gradient at Ni didn't settle.", "The gradient at Ni didn't settle, since its Vzz of about +0.25 changes by 0.11 on a coarser mesh of k-points.", "Vzz at other sites: Y1 +0.60, Y2 −0.33, Pd −1.57. Vzz at Y2 is unsure, since it changes much with the k-points.", "At another element's site that isn't called unsure, a coarser mesh of k-points may change the gradient by up to a quarter, or by 0.04 × 10²¹ V/m² where it is small."]}, "run_times": {"this_property": ["r²SCAN single point with electric field gradients (6 atoms, 3,240 k-points): 23 s on 16 vCPUs (Intel Xeon).", "r²SCAN single point with electric field gradients (6 atoms, 1,568 k-points): 41 s on 4 vCPUs (Intel Xeon).", "Together these used 8.9 vCPU-minutes."]}}